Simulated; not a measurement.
{"film": "TiSi", "face": "TiSi(210)", "precursor": "TiCl4", "co_reactants": ["SiH3N(CH3)2"], "about": "A calculated cycle of thermal atomic layer deposition (ALD), in growth on one face of the film itself, so it says nothing of nucleation on another material. Its values are calculated, and use a measurement only where they say so. The precursor and the process may never have been tried, and volatility wasn't calculated. * marks an adsorbed species, (g) a gas and (s) a solid. Formulas show which atoms are joined, and no multiple bonds.", "caveat": "In rev-vdW-DF2's tests of this slab with Cl, CO and an adatom, a finer k-mesh than the energies' moved an energy of adsorption by up to 0.005 eV (0.3%), a wider cell (where the site was the same) by 0.006 eV (0.4%), and more held layers by 0.03 eV (1.6%), where the percentages are of those energies' mean size.", "series": ["Thermal ALD on TiSi(210) with SiH3N(CH3)2, in which the metal's precursor changes", "Thermal ALD on TiSi(210) from TiCl4, in which the co-reactant changes", "Thermal ALD from TiCl4 and SiH3N(CH3)2, in which the film or its face changes"], "conditions": "TiCl4 at 10 Pa for 2 s, then SiH3N(CH3)2 at 100 Pa for 10 s, each followed by 5 s in vacuum.", "method": {"slab": "The slab was cut from the crystal at rev-vdW-DF2's lattice (a = 6.520, b = 3.632, c = 4.994 Å), and is 8.2 Å thick, with its lowest 56% of atoms held and Si outermost. In rev-vdW-DF2 it had the lowest surface energy of 38 endings of 9 low-index faces that aren't polar, each in its smallest cell, at chemical potentials midway between those of the film's equilibria with its two neighbouring solids.", "dft": "Plane-wave PAW DFT in our DFT code. Each adsorbed fragment and each step was calculated alone on a slab about 11 to 14 Å wide. Learned potentials proposed poses and paths, and rev-vdW-DF2 gave the structures and the adsorbates' harmonic vibrations. r²SCAN+rVV10, optB88-vdW and RPBE are single points on those. optB88-vdW is close kin to rev-vdW-DF2, so their agreement shows little. RPBE has no dispersion, and can leave a molecule unbound on those structures, which acts as a false barrier to its landing, so its kinetics means little for bulky precursors.", "network": "The steps were listed by rule: the loss of each ligand, the scissions of small fragments, chosen transfers of H and of ligands, and the ways to volatile products. A step outside that list may be faster. A metal complex or silane that any of our cycles doses is taken only in the pose in which it lands, even where a step makes it on the face. Some have a form that is lower by 0.2 to about 2 eV, so such a step can be far too slow. A larger ligand breaks down only by the one or two routes that a rough search with the learned potential PET-MAD found easiest, and takes H in one order. That choice matters: for one Ru precursor, adding other cycles' carbon fragments cut the growth 7 to 600 times, and the precursor's own deposition thousands of times.", "rates": "Harmonic transition-state theory, on the adsorbates' own modes less a saddle's lowest, with those under 50 cm⁻¹ raised to that, and ideal gases with their full entropy. There's no tunnelling, and equivalent paths count once. Diffusion and a molecule's landing in its adsorbed state are assumed to have no barrier. An atom joins or leaves a solid, with no barrier, as a bare adatom. On a flat face a lone one usually lies well above the solid, so the last ligand may leave more easily at a real step or island. A metal atom can also do so with one of the face's O, as at a kink, and in a further run with one halogen. Either can give etching, which may or may not be real. Where DFT's layers of a compound film's own elements, or of Al or Zn, gather into islands, atoms also pass straight between those and the solids, which can speed etching as well as growth, though a step's values are a lone adatom's. Other atoms first have to leave theirs.", "simulation": "Our own mean-field rate equations, with 15 sites a nm² and nothing fitted to measurements, ran from the clean face for up to 100 cycles. Residues can go on building up for thousands, so even a growth that isn't marked as still changing may later fall, or stop. By-products never return, one with a metal, Si or B but no C or H leaves no faster than its vapour pressure in that functional allows (where it isn't also a reactant, and the calculated solids and 100 Pa of O2 can make it up; RPBE's is often many powers of ten above the others', and can give false etching), and the face keeps its structure. In a cycle, residues stay on top and block the face, and a solid that their chemical potentials favour is only noted. The precursor was also run by itself, on the steps that all its cycles on this face share, and once more with its metal's carbides, nitrides, oxides and phosphides free to grow and one atomic layer of the film within reach. Any carbon of its own can also become graphite, with no barrier, in a third such run, and in no other. In those three its own O, and its N except on a nitride, are crowded as its other fragments are. No other solid has a surface of its own, so the model can miss the growth of an oxide that ends a real window. The cycles ended sooner only where they repeated exactly, or were very slow to integrate. Any others are marked as still changing if their deposit varied by over 5% plus 0.005 atoms a nm² in the last 30, unless they swing. A swing's mean can depend on the time steps. The metal and each calculated compound of the film's two elements can grow, with no barrier to nucleation or to mixing, though a bare metal atom reaches a compound only through its pure solid, and one atomic layer of the earlier film can react in each cycle, or in the whole of a reactant's run by itself. Many windows rest on that depth. Si or B that nothing takes up stays adsorbed, so its dose limits itself by assumption. Bare foreign adatoms that are under 1e-20 a site name no solid, unless the face also holds islands of them, or bare carbon chains.", "crowding": "A fragment's binding weakens as in DFT's layers of it, or of one with the same two or more atoms other than H, and steeply beyond the densest, which a small cell can make too sharp for a large ligand. Any other, and NH3, is raised by the layer's spreading pressure times its van der Waals footprint, and if it's volatile by at most its binding. Any attraction in DFT's layers is left out, unless single atoms gather into islands. A gas with a calculated vapour pressure counts as volatile above 1e-4 Pa, a sharp switch that can itself start or stop the growth. Only this cycle's own layers lend their curves, so another cycle on this face may crowd the same fragment differently. A molecule that may lie on top of the layer takes almost no room, so one that evaporates slowly can pile up past a layer. A metal complex's saddle is raised as its reactants are, and any other by the mean of its two sides. There are no hydrogen bonds between unlike species, so NH3 and H2O are hindered too much. In 5678 of our rev-vdW-DF2 calculations of a fragment or a saddle in a layer of another, made after this rule was chosen, the mean rise was 0.52 eV, and 0.80 eV by this rule, whose mean error was 0.50 eV (77% of the rises' mean size). 40% of those layers were of O, CO, Cl or F, and 75% on pure metals. A full layer can jam, since a step's products need their whole size in it, which can give a false lack of growth. Growth can be very sensitive to those sizes: making one residue 7% smaller cut one cycle's a hundredfold, and giving fragments that differ only in H their own sizes, in place of one, moved some onsets by over 200 K, in several functionals alike. The model also assumes that H crowds only H, that bare metal atoms crowd only each other, that a co-reactant's own O, N, halogen, Si, B, Al or Zn species crowd only each other (but for O beside a halide or oxide precursor), and that all the rest crowd each other. In DFT's layers those groups do crowd each other. The assumption stands in for a real layer's defects and for reactions on top of it, so the groups' amounts can add up to more than a real face holds. One further run has a single group. Where a layer was calculated in two cells, and its lone fragment binds more strongly in the wider one than in the narrower, that gain is left out, as is any smaller repulsion."}, "checks_against_measurements": ["This model missed our pass mark against published processes (70% of each outcome right, and temperatures within 50 K, better than guessing their median and 75% in order). So did an earlier version, whose cases guided its changes. It ran at its own doses, on flat faces, and is fitted to no case, but wasn't built blind to any. Growth counted, self-limited or not, at any temperature that the paper tried, unless one foreign solid stayed favoured. The figures are rev-vdW-DF2's. Its new cases are too few for a pass. Of 6 processes that grew the metal, it grew it in 3, but all of those are just old cases with one more dose. In 6 that grew an oxide or a nitride, it grew no metal, but nothing else either. For 7 precursors, its temperatures of decomposition were a mean 219 K from the published ones (42% of the absolute temperature; +162 K with its sign), or 120 K (23%; +40 K) if their carbon can become graphite, against 85 K for guessing their median. Many of the published ones are only upper bounds, and one is disputed. On the old cases, which are no test of the changes, it grew the metal in 19 of the 24 that did (RPBE in 4, and rev-vdW-DF2 in 2 if every adsorbate crowds every other), and wrongly in 3 of the 11 that didn't. It was off by 78 K (16%; +58 K) in 18 lowest reported temperatures of growth, against 47 K for guessing, and by 267 K (50%; +255 K) in 8 of decomposition, or 126 K (24%; +37 K) with graphite, against 86 K. Temperatures outside 50 to 650 °C count as those ends, and without graphite 9 of the 15 precursors didn't decompose below 650 °C. Most of the processes that grew the metal burn the ligands of Ru, Rh or Ir, and none confirms the model's growth from a chloride, or of a silicide or an aluminide.", "The model also missed our pass mark on published processes for Co, Cu, Ni, Pt, W and four nitrides, with no silicide or aluminide among them. They were listed beforehand, but the model was then changed after runs on closely related cycles, and a few weren't calculated. In rev-vdW-DF2 it grew the metal in 13 of 15 that did (7 if every adsorbate crowds every other, and 4 in RPBE), though two of those were only a Cu precursor's own decomposition. The count stayed at 13 until more of nitrogen's steps were added, which made it 14, but that came after these results had been seen, so the gain is no test. It grew the metal in just 2 of 12 more that had been set aside as poorer tests. It grew a conducting nitride in 2 of 10 that did, and only from 450 °C. Of 28 that gave an oxide, another nitride or nothing, it wrongly grew the conductor in 11 (4 with that crowding), and nothing in 14. With O₂ or O₃ as the only co-reactant, all 12 processes of Co, Cu, Ni and W really gave oxides, but it gave the metal in 7. It was off by a mean 122 K (23% of the absolute temperature; +89 K with its sign) in 11 lowest reported temperatures of growth, most of all on the nitrides, against 79 K for guessing their median. In 11 temperatures of decomposition, many only bounds and none on Cu or Ni, it was off by 264 K (51%; +264 K), or 135 K (26%; +84 K) with graphite, against 66 K. Those figures count as 650 °C the 2 that didn't grow below that, and the 7 that didn't decompose (1 with graphite).", "Against the tabulated enthalpies of 26 whole reactions of 12 precursors (halides, carbonyls and RuO₄), for each molecule of precursor, the mean absolute error was 1.57 eV (47% of the mean size) in rev-vdW-DF2, 1.59 (47%) in r²SCAN+rVV10, 1.94 (57%) in optB88-vdW and 1.76 (52%) in RPBE. Every one was too far uphill in every method, so the methods' spread doesn't show this error. VASP repeated three of them in all but RPBE, and was a further 0.05 to 0.36 eV uphill (2% to 13% of the error). In rev-vdW-DF2, 93 differences between them of over 0.3 eV (5.1 on average) were 15% off, and 95% had the right sign. So rev-vdW-DF2 missed our pass mark (0.5 eV and 15%). For 3 that burn two precursors' ligands, the mean absolute error was 5.53 eV (8.9% of the mean size) in rev-vdW-DF2, 4.46 (7.1%) in r²SCAN+rVV10, 5.67 (9.1%) in optB88-vdW and 4.88 (7.8%) in RPBE. So rev-vdW-DF2 missed our pass mark (the same).", "Against 15 barriers of small molecules on Ru, Rh, Ir and NiAl, derived from measurements (three are those of functionals that match molecular beams, one of them RPBE), the mean absolute error was 0.41 eV (46% of the mean size) in rev-vdW-DF2, 0.50 (55%) in r²SCAN+rVV10, 0.35 (39%) in optB88-vdW and 0.16 (18%) in RPBE. On average rev-vdW-DF2 put the 7 from the gas 0.56 eV (77%) too low, the 5 splittings on the surface 0.29 eV (31%) too low and the 3 recombinations 0.28 eV (22%) too high. In rev-vdW-DF2, 29 differences between them of over 0.2 eV (0.87 on average) were 58% off, and 86% had the right sign. So rev-vdW-DF2 missed our pass mark (0.2 eV and 25%, with differences under 50% off and 85% right in sign). RPBE met it. Trends between faces are barely tested. No measured case had a halogen, a precursor or a large ligand, or was on Mo or a silicide.", "Against 9 binding energies of H, O and small molecules on Ru, Rh and Ir, derived from measurements, the mean absolute error was 0.33 eV (29% of the mean size) in rev-vdW-DF2, 0.49 (43%) in r²SCAN+rVV10, 0.33 (29%) in optB88-vdW and 0.29 (25%) in RPBE. In rev-vdW-DF2, all of them were too strong. RPBE's error is mostly that of NH₃ and two alkanes, which it binds too weakly or not at all. In rev-vdW-DF2, 7 differences between them of over 0.2 eV (0.61 on average) were 25% off, and 100% had the right sign. So rev-vdW-DF2 missed our pass mark (0.2 eV and 25%, with differences under 50% off and 85% right in sign). Trends between faces are barely tested. No measured case had a halogen, a precursor or a large ligand, or was on Mo or a compound."], "this_network": {"fragments": 69, "steps": {"with a saddle": 106, "with no saddle on their lowest proposed path": 2, "with an estimated top": 3, "dropped, since a fragment of theirs falls apart by itself": 1}, "layers": 17}, "how_steps_are_given": "Each functional's list is the reaction energy and the barrier (electronic, in eV), and log10 of the rate constant per second at 200, 300 and 400 °C. All are for the bare face, and count from reactants that lie apart, so crowding changes them. A rate is the constant times each reactant's coverage, and a landing's is for one site at its dose's pressure. The bonds and the prefactor are rev-vdW-DF2's, and the prefactor goes with the electronic barrier at 300 °C. The lists of fastest steps rank only scissions, chosen transfers and desorption, and not additions or most other reverse steps, which may be faster.", "cycle": {"simulation": "rev-vdW-DF2's at 400 °C", "outcome": "no growth of TiSi, with solid C favoured", "route": "A closed route for one unit of film, which doesn't run at any useful rate. It's pieced together from the commonest steps in any of that simulation's cycles, with a preference for taking up a co-reactant and for ordinary by-products.", "net": {"reaction": "TiCl4(g) + 3 SiH3N(CH3)2(g) → TiSi(s) + 3 CH3NCH2(g) + 2 SiCl2(g) + 6 H2(g)", "electronic energy, and free energy at 200, 300 and 400 °C with each gas at 1 bar, in eV": {"rev-vdW-DF2": [7.1, 2.02, 1.12, 0.22], "r²SCAN+rVV10": [8.29, 3.21, 2.31, 1.41], "optB88-vdW": [7.39, 2.3, 1.4, 0.5], "RPBE": [6.58, 1.49, 0.6, -0.31]}, "agreement": "The functionals agree on the sign at 300 °C, where they differ by up to 1.71 eV, or 126% of its mean size.", "by_other_methods": {"about": "Enthalpy at 298 K, partly from measurement. The gases and the solid's free atoms are in each method, in Gaussians, with rev-vdW-DF2's vibrations. The atoms condense by their elements' measured enthalpies of sublimation (CRC Handbook, 2000), and a compound forms from its elements in rev-vdW-DF2. It has no spin–orbit coupling, whose lowering of a heavy atom would put deposition further downhill. No rate or simulation uses it. Against the tabulated enthalpies of 12 reductions of gaseous halides and oxides by H₂, the mean absolute error was 0.46 eV (20% of the mean size) in ωB97M-V, 0.55 (23%) in ωB97M(2) and 0.35 (15%) in CCSD(T). So ωB97M-V missed our pass mark (0.5 eV and 15%). On the 26 reactions by which the slabs' methods were checked, the mean absolute error was 0.72 eV (21% of the mean size) in ωB97M-V, 0.85 (25%) in ωB97M(2) and 0.32 (9.4%) in CCSD(T). On the 3 that burn ligands, the mean absolute error was 1.68 eV (2.7% of the mean size) in ωB97M-V, 1.68 (2.7%) in ωB97M(2) and 0.32 (2.1%) in CCSD(T) (on the 1 that gave a value). No scored case had Rh or Ir.", "enthalpy_at_25_°C_eV": {"CCSD(T)": 6.43, "ωB97M-V": 5.93, "ωB97M(2)": 6.55}}}, "doses": [{"dose": "TiCl4", "sum": "TiCl4(g) + 1/2 Si* → TiCl3* + 1/2 SiCl2(g)", "steps": [{"step": "TiCl4(g) → TiCl4*", "rev-vdW-DF2": [-2.41, 0.0, 3.8, 3.7, 3.7], "r²SCAN+rVV10": [-2.46, 0.0, 3.8, 3.7, 3.7], "optB88-vdW": [-2.43, 0.0, 3.8, 3.7, 3.7], "RPBE": [-0.79, 0.0, 3.8, 3.7, 3.7]}, {"step": "TiCl4* → TiCl3* + Cl*", "times": "1/2", "rev-vdW-DF2": [-0.14, 0.29, 9.7, 10.2, 10.6], "r²SCAN+rVV10": [-0.16, 0.28, 9.7, 10.2, 10.6], "optB88-vdW": [-0.16, 0.26, 9.9, 10.4, 10.8], "RPBE": [-0.27, 0.31, 9.4, 10.0, 10.4], "bonds_at_the_saddle": "Ti–Cl 2.88 Å", "log10_prefactor": 12.7}, {"step": "TiCl4* + Si* → TiCl3* + SiCl*", "times": "1/2", "rev-vdW-DF2": [0.11, 0.86, 3.3, 4.9, 6.0], "r²SCAN+rVV10": [0.18, 0.91, 2.7, 4.4, 5.6], "optB88-vdW": [0.09, 0.88, 3.1, 4.7, 5.8], "RPBE": [0.05, 0.91, 2.7, 4.4, 5.6], "bonds_at_the_saddle": "Ti–Cl 3.02 Å, Cl–Si 2.20 Å", "log10_prefactor": 12.4}, {"step": "SiCl* + Cl* → SiCl2*", "times": "1/2", "rev-vdW-DF2": [0.0, 0.14, 11.1, 11.4, 11.6], "r²SCAN+rVV10": [-0.02, 0.21, 10.4, 10.8, 11.1], "optB88-vdW": [0.06, 0.17, 10.8, 11.2, 11.4], "RPBE": [0.08, 0.26, 9.9, 10.4, 10.7], "bonds_at_the_saddle": "Cl–Si 2.88 Å", "log10_prefactor": 12.7}, {"step": "SiCl2* → SiCl2(g)", "times": "1/2", "rev-vdW-DF2": [2.48, 2.48, -8.4, -4.0, -1.0], "r²SCAN+rVV10": [2.62, 2.62, -10.0, -5.3, -2.1], "optB88-vdW": [2.42, 2.42, -7.8, -3.5, -0.5], "RPBE": [1.47, 1.47, 2.3, 4.8, 6.5], "log10_prefactor": 17.7}]}, {"dose": "SiH3N(CH3)2", "sum": "TiCl3* + 3 SiH3N(CH3)2(g) → TiSi(s) + 3 CH3NCH2(g) + 3/2 SiCl2(g) + 6 H2(g) + 1/2 Si*", "steps": [{"step": "SiH3N(CH3)2(g) → SiH3N(CH3)2*", "times": "3", "rev-vdW-DF2": [-1.65, 0.0, 5.0, 4.9, 4.9], "r²SCAN+rVV10": [-1.72, 0.0, 5.0, 4.9, 4.9], "optB88-vdW": [-1.6, 0.0, 5.0, 4.9, 4.9], "RPBE": [-0.42, 0.0, 2.9, 2.3, 2.0]}, {"step": "SiH3N(CH3)2* → SiH2N(CH3)2* + H*", "times": "3", "rev-vdW-DF2": [-0.24, 0.08, 13.0, 13.1, 13.1], "r²SCAN+rVV10": [-0.27, 0.11, 12.7, 12.8, 12.9], "optB88-vdW": [-0.2, 0.09, 12.9, 13.0, 13.1], "RPBE": [-0.18, 0.08, 13.0, 13.0, 13.1], "bonds_at_the_saddle": "Si–H 2.01 Å", "log10_prefactor": 13.8}, {"step": "SiH2N(CH3)2* → SiHN(CH3)2* + H*", "times": "3", "rev-vdW-DF2": [0.09, 0.29, 10.6, 11.1, 11.4], "r²SCAN+rVV10": [0.16, 0.34, 10.2, 10.7, 11.1], "optB88-vdW": [0.11, 0.34, 10.2, 10.7, 11.1], "RPBE": [0.14, 0.31, 10.5, 11.0, 11.3], "bonds_at_the_saddle": "Si–H 1.80 Å", "log10_prefactor": 13.7}, {"step": "SiHN(CH3)2* → SiN(CH3)2* + H*", "times": "3", "rev-vdW-DF2": [0.14, 0.51, 8.4, 9.2, 9.8], "r²SCAN+rVV10": [0.21, 0.61, 7.3, 8.3, 9.1], "optB88-vdW": [0.18, 0.56, 7.8, 8.8, 9.5], "RPBE": [0.26, 0.61, 7.3, 8.4, 9.1], "bonds_at_the_saddle": "Si–H 2.04 Å", "log10_prefactor": 13.7}, {"step": "SiN(CH3)2* → N(CH3)2* + Si*", "times": "3", "rev-vdW-DF2": [0.34, 0.83, 5.2, 6.7, 7.7], "r²SCAN+rVV10": [0.32, 0.96, 3.8, 5.5, 6.7], "optB88-vdW": [0.39, 0.84, 5.0, 6.5, 7.6], "RPBE": [0.3, 0.79, 5.6, 7.0, 8.0], "bonds_at_the_saddle": "N–Si 2.71 Å", "log10_prefactor": 13.9}, {"step": "TiCl3* → TiCl2* + Cl*", "rev-vdW-DF2": [0.43, 0.63, 6.1, 7.2, 8.0], "r²SCAN+rVV10": [0.5, 0.67, 5.7, 6.9, 7.8], "optB88-vdW": [0.41, 0.64, 6.0, 7.1, 8.0], "RPBE": [0.28, 0.68, 5.5, 6.8, 7.7], "bonds_at_the_saddle": "Ti–Cl 3.09 Å", "log10_prefactor": 12.8}, {"step": "N(CH3)2* → CH3NCH2* + H*", "times": "3", "rev-vdW-DF2": [0.1, 0.96, 4.1, 5.6, 6.7], "r²SCAN+rVV10": [0.16, 1.05, 3.1, 4.8, 6.0], "optB88-vdW": [0.2, 1.04, 3.2, 4.9, 6.1], "RPBE": [0.38, 1.08, 2.8, 4.5, 5.8], "bonds_at_the_saddle": "C–H 1.74 Å", "log10_prefactor": 14.1}, {"step": "CH3NCH2* → CH3NCH2(g)", "times": "3", "rev-vdW-DF2": [1.72, 1.72, 0.3, 3.3, 5.5], "r²SCAN+rVV10": [1.78, 1.78, -0.3, 2.9, 5.1], "optB88-vdW": [1.66, 1.66, 1.0, 3.9, 6.0], "RPBE": [0.65, 0.65, 11.7, 12.8, 13.1], "log10_prefactor": 18.5}, {"step": "TiCl2* → TiCl* + Cl*", "rev-vdW-DF2": [1.13, 1.14, 1.1, 3.2, 4.7], "r²SCAN+rVV10": [1.03, 1.03, 2.6, 4.4, 5.7], "optB88-vdW": [1.09, 1.09, 1.9, 3.9, 5.3], "RPBE": [1.02, 1.04, 2.2, 4.1, 5.5], "bonds_at_the_saddle": "Ti–Cl 3.78 Å", "log10_prefactor": 13.2}, {"step": "TiCl* → Ti* + Cl*", "rev-vdW-DF2": [1.06, 1.06, 2.1, 4.2, 5.6], "r²SCAN+rVV10": [1.16, 1.16, 1.0, 3.2, 4.8], "optB88-vdW": [1.04, 1.04, 2.3, 4.3, 5.7], "RPBE": [1.05, 1.05, 2.1, 4.2, 5.6], "bonds_at_the_saddle": "Ti–Cl 3.73 Å", "log10_prefactor": 13.4}, {"step": "2 H* → H2*", "times": "6", "rev-vdW-DF2": [0.11, 0.74, 6.3, 7.6, 8.5], "r²SCAN+rVV10": [0.14, 0.79, 5.8, 7.2, 8.2], "optB88-vdW": [0.07, 0.74, 6.3, 7.6, 8.6], "RPBE": [-0.01, 0.69, 6.8, 8.0, 8.9], "bonds_at_the_saddle": "H–H 1.36 Å", "log10_prefactor": 14.1}, {"step": "H2* → H2(g)", "times": "6", "rev-vdW-DF2": [0.38, 0.38, 11.3, 11.9, 12.2], "r²SCAN+rVV10": [0.42, 0.42, 10.9, 11.5, 12.0], "optB88-vdW": [0.36, 0.36, 11.6, 12.1, 12.4], "RPBE": [0.17, 0.17, 13.0, 13.1, 13.1], "log10_prefactor": 15.2}, {"step": "Ti* → Ti(s)", "reaction_energy_eV": {"rev-vdW-DF2": -1.12, "r²SCAN+rVV10": -0.99, "optB88-vdW": -1.12, "RPBE": -1.08}}, {"step": "1/2 Ti(s) + Si* → 1/2 TiSi2(s)", "times": "2", "reaction_energy_eV": {"rev-vdW-DF2": -1.04, "r²SCAN+rVV10": -1.15, "optB88-vdW": -0.98, "RPBE": -1.05}}, {"step": "TiSi2(s) → TiSi(s) + Si*", "reaction_energy_eV": {"rev-vdW-DF2": 0.32, "r²SCAN+rVV10": 0.33, "optB88-vdW": 0.24, "RPBE": 0.34}}, {"step": "Cl* + Si* → SiCl*", "times": "3/2", "rev-vdW-DF2": [0.25, 0.37, 8.4, 9.1, 9.6], "r²SCAN+rVV10": [0.33, 0.5, 7.1, 8.0, 8.7], "optB88-vdW": [0.25, 0.39, 8.2, 9.0, 9.5], "RPBE": [0.32, 0.49, 7.2, 8.1, 8.7], "bonds_at_the_saddle": "Si–Cl 2.63 Å", "log10_prefactor": 12.4}, {"step": "SiCl* + Cl* → SiCl2*", "times": "3/2", "values": "as above"}, {"step": "SiCl2* → SiCl2(g)", "times": "3/2", "values": "as above"}]}]}, "competing_reactions": {"fastest_steps_of_each_reactant_and_ligand": {"TiCl4*": [{"step": "TiCl4* → TiCl3* + Cl*", "values": "as above"}, {"step": "TiCl4* + SiH3* → TiCl3* + SiH3Cl*", "rev-vdW-DF2": [0.07, 4.0, 5.6, 6.7], "r²SCAN+rVV10": [0.08, 0.89, 3.6, 5.3, 6.4], "optB88-vdW": [0.11, 0.86, 3.9, 5.5, 6.6], "RPBE": [0.02, 0.81, 4.5, 6.0, 7.0], "bonds_at_the_saddle": "Ti–Cl 2.37 Å, Cl–Si 2.83 Å", "log10_prefactor": 13.1}, {"step": "TiCl4* + Si* → TiCl3* + SiCl*", "values": "as above"}, {"step": "TiCl4* → TiCl4(g)", "rev-vdW-DF2": [2.41, 2.41, -7.5, -3.2, -0.2], "r²SCAN+rVV10": [2.46, 2.46, -8.0, -3.6, -0.6], "optB88-vdW": [2.43, 2.43, -7.7, -3.4, -0.4], "RPBE": [0.79, 0.79, 9.8, 11.0, 11.9], "log10_prefactor": 18.0}], "SiH3N(CH3)2*": [{"step": "SiH3N(CH3)2* → SiH2N(CH3)2* + H*", "values": "as above"}, {"step": "SiH3N(CH3)2* → N(CH3)2* + SiH3*", "rev-vdW-DF2": [0.11, 0.58, 7.5, 8.5, 9.2], "r²SCAN+rVV10": [0.13, 0.63, 7.0, 8.1, 8.8], "optB88-vdW": [0.16, 0.56, 7.7, 8.6, 9.3], "RPBE": [0.12, 0.58, 7.5, 8.5, 9.2], "bonds_at_the_saddle": "N–Si 2.41 Å", "log10_prefactor": 13.6}, {"step": "SiH3N(CH3)2* → SiH3N(CH3)2(g)", "rev-vdW-DF2": [1.65, 1.65, 1.9, 4.8, 6.9], "r²SCAN+rVV10": [1.72, 1.72, 1.2, 4.2, 6.3], "optB88-vdW": [1.6, 1.6, 2.5, 5.3, 7.2], "RPBE": [0.42, 0.42, 13.0, 13.1, 13.1], "log10_prefactor": 19.3}]}, "the_precursor_alone": {"about": "One dose and purge of the precursor on the clean face at 400 °C, in rev-vdW-DF2's simulation.", "gases_given_off_less_taken_up_per_nm2": {"TiCl4(g)": -1.2, "TiCl3(g)": 0.57, "SiCl2(g)": 0.0055}, "left_on_each_nm2": {"Cl*": 1.1, "TiCl3*": 0.58, "Si*": 0.32}, "one_of_its_routes": "TiCl4(g) → TiCl3(g) + Cl*", "steps": [{"step": "TiCl4(g) → TiCl4*", "values": "as above"}, {"step": "TiCl4* → TiCl3* + Cl*", "values": "as above"}, {"step": "TiCl3* → TiCl3(g)", "rev-vdW-DF2": [3.21, 3.21, -15.2, -9.4, -5.4], "r²SCAN+rVV10": [3.13, 3.13, -14.3, -8.7, -4.8], "optB88-vdW": [3.17, 3.17, -14.8, -9.1, -5.1], "RPBE": [1.78, 1.78, 0.1, 3.2, 5.3], "log10_prefactor": 18.8}]}, "by_thermodynamics": {"about": "Each reactant's most favourable overall reaction by itself or with the film, whatever its rate, among the calculated solids and this network's gases, by rev-vdW-DF2's free energy at 300 °C.", "TiCl4": "none", "SiH3N(CH3)2": {"reaction": "7 TiSi(s) + SiH3N(CH3)2(g) → 4 TiSi2(s) + 2 TiC(s) + TiN(s) + 9/2 H2(g)", "electronic energy, and free energy at 200, 300 and 400 °C with each gas at 1 bar, in eV": {"rev-vdW-DF2": [-2.38, -4.92, -5.29, -5.67], "r²SCAN+rVV10": [-2.02, -4.55, -4.92, -5.3], "optB88-vdW": [-2.13, -4.67, -5.04, -5.42], "RPBE": [-0.84, -3.38, -3.75, -4.13]}, "agreement": "The functionals agree on the sign at 300 °C, where they differ by up to 1.54 eV, or 32% of its mean size."}}, "decomposition_in_the_gas": {"method": "Single points in Gaussian bases in our DFT code, on PBE0-D3(BJ) structures, for the single steps that a search with the learned potential OrbMol-v2 found likeliest. Saddles have transition-state theory's rates, and bonds that break without one a ceiling, from rejoining at every collision. The rates are for 10 Pa of the vapour in 100 Pa of N2, and are forward ones alone, so less is lost where the products rejoin. Surfaces, chains and routes of several steps aren't counted, and can be far faster. Against 5 measured rates of silanes' and aluminium alkyls' eliminations at high pressure, the rates were off by a mean factor of 18.1 in ωB97M-V, 19.8 in PBE0-D3(BJ) and 86.0 in r²SCAN-D4. As free-energy barriers, in ωB97M-V, 8 differences between them of over 0.2 eV (0.68 on average) were 29% off, and 100% had the right sign. So ωB97M-V missed our pass mark (tenfold, with differences under 50% off and 85% right in sign). No transition metal's rate was checked, nor the slowing at low pressure. These rates aren't in the simulation.", "TiCl4": {"fastest_at_400_°C": "TiCl4 → TiCl3 + Cl", "log10 of a ceiling on the calculated channels' forward rate per second at 200, 300 and 400 °C": {"ωB97M-V": [-22.1, -15.8, -11.4], "PBE0-D3(BJ)": [-23.9, -17.2, -12.6], "r²SCAN-D4": [-27.6, -20.2, -15.1], "ωB97M(2)": [-24.8, -17.9, -13.2], "CCSD(T)": [-24.4, -17.6, -13.0]}}, "SiH3N(CH3)2": {"fastest_at_400_°C": "SiH3N(CH3)2 → SiHN(CH3)2 + H2", "log10 of the calculated channels' forward rate per second at 200, 300 and 400 °C": {"ωB97M-V": [-14.8, -9.8, -6.3], "PBE0-D3(BJ)": [-13.4, -8.7, -5.3], "r²SCAN-D4": [-12.9, -8.3, -4.9], "ωB97M(2)": [-15.8, -10.6, -7.0], "CCSD(T)": [-15.0, -10.0, -6.5]}}}}, "simulated_growth": {"about": "Simulated every 25 °C. Growth is the metal's atoms a nm² in the last cycle, and counts from 0.15. It's unlimited, as in chemical vapour deposition, if it's over 30 or if a dose of the precursor by itself still deposits over a quarter as much after 200 to 1,900 s of it, on the shared steps, which lack any traps or routes that this cycle's add. That deposit may then still be changing, by tenfold or more. What one reactant deposits otherwise is named at about that share, and etching is a net loss of the metal. Such rates assume an endless supply of gas. Self-limited growth needn't be saturated, since the cycle may clear the residues that stop a reactant by itself. A window is where growth is self-limited, the metal's share of the deposit is within 9 at.% of the film's, the precursor doesn't go on depositing with its residues, and no foreign solid is named. One is named only if it's favoured at the end of every dose (in unlimited growth, of the precursor's), among the elements and the incomplete set of compounds, nearly all binary, that were calculated. The face also has to hold over one atom a nm² of each of its foreign elements, even if only in whole ligands, so a solid may be favoured within a window too. Of several, the one that gains most for each of its atoms is named, though another may be more stable. All four functionals put every checked deposition from a halide, a carbonyl or RuO4 too far uphill, by about half of its enthalpy's mean size, so a lack of growth, or etching, may be false even where they agree.", "rev-vdW-DF2": {"outcomes": {"50 to 325 °C": "no growth of TiSi, with solid SiC favoured", "350 to 500 °C": "no growth of TiSi, with solid C favoured", "525 to 550 °C": "no growth of TiSi, with solid C favoured; a dose converts or removes nearly all of the main solid within reach, so the amounts may depend on that assumed depth", "575 to 650 °C": "etching, with solid C favoured; a dose converts or removes nearly all of the main solid within reach, so the amounts may depend on that assumed depth"}, "°C": [100, 150, 200, 250, 300, 350, 400], "Ti in a cycle": [0, 0, 0, 0, 0, 0, 0], "Si in a cycle": [0, 0, 0, 0, 0, 0, 0], "Ti from the precursor alone": [0, 0, 0, 0, 0, 0, -0.051], "at_400_°C_where_the_cycles_give_no_growth": {"left_on_each_nm2": {"Si*": 14, "C2*": 4.1}, "most_limiting_step": "None was confirmed. Making CH3N* → CH3* + N* ten times faster both ways raises the growth a few cycles later from -1.4e-07 to 4.1e-07, the most of 58 tried that pile up no residue, but that gain fades. Over the last 20 of 200 more cycles the mean growth is -8.6e-08 with that haste, and -4.7e-08 without. No other step was followed so long."}}, "r²SCAN+rVV10": {"outcomes": {"50 to 200 °C": "no growth of TiSi", "225 to 275 °C": "no growth of TiSi, with solid SiC favoured", "300 to 375 °C": "no growth of TiSi, with solid C favoured", "400 to 475 °C": "no growth of TiSi, with solid SiC favoured", "500 °C": "no growth of TiSi, with solid SiC favoured; a dose converts or removes nearly all of the main solid within reach, so the amounts may depend on that assumed depth", "525 °C": "no growth of TiSi, with solid C favoured; a dose converts or removes nearly all of the main solid within reach, so the amounts may depend on that assumed depth", "550 to 575 °C": "etching, with solid C favoured; a dose converts or removes nearly all of the main solid within reach, so the amounts may depend on that assumed depth", "600 °C": "the equations couldn't be integrated", "625 to 650 °C": "etching, with solid C favoured; a dose converts or removes nearly all of the main solid within reach, so the amounts may depend on that assumed depth"}, "°C": [100, 150, 200, 250, 300, 350, 400], "Ti in a cycle": [0, 0, 0, 0, 0, 0, 0], "Si in a cycle": [0, 0, 0, 0, 0, 0, 0], "Ti from the precursor alone": [0, 0, 0, 0, 0, -0.025, "etches all within reach"], "at_400_°C_where_the_cycles_give_no_growth": {"left_on_each_nm2": {"Si*": 14, "C2*": 4.1}, "most_limiting_step": "None was confirmed. Making SiH3N(CH3)2* → N(CH3)2* + SiH3* ten times faster both ways raises the growth a few cycles later from -2.7e-07 to 5.5e-07, the most of 61 tried that pile up no residue, but that gain fades. Over the last 20 of 200 more cycles the mean growth is -3.7e-07 with that haste, and -2.6e-07 without. No other step was followed so long."}}, "optB88-vdW": {"outcomes": {"50 °C": "no growth of TiSi, with solid SiC favoured", "75 to 200 °C": "no growth of TiSi", "225 to 325 °C": "no growth of TiSi, with solid SiC favoured", "350 °C": "no growth of TiSi, with solid C favoured", "375 to 425 °C": "no growth of TiSi, with solid SiC favoured", "450 to 500 °C": "no growth of TiSi, with solid C favoured; a dose converts or removes nearly all of the main solid within reach, so the amounts may depend on that assumed depth", "525 to 650 °C": "etching, with solid C favoured; a dose converts or removes nearly all of the main solid within reach, so the amounts may depend on that assumed depth"}, "°C": [100, 150, 200, 250, 300, 350, 400], "Ti in a cycle": [0, 0, 0, 0, 0, 0, 0], "Si in a cycle": [0, 0, 0, 0, 0, 0, 0.0051], "Ti from the precursor alone": [0, 0, 0, 0, 0, -0.0076, -0.082], "still_changing_in_the_last_cycle": "350 °C", "at_400_°C_where_the_cycles_give_no_growth": {"left_on_each_nm2": {"Si*": 14, "C2*": 4.0, "Cl*": 0.055}, "most_limiting_step": "C2H2* → C2H2(g), in the dose and purge of SiH3N(CH3)2. Its barrier on the bare face is 2.46 eV. Made ten times faster both ways, it raises the growth a few cycles later from 0.0025 to 0.024, the most of 33 tried that pile up no residue. Over the last 20 of 200 more cycles the mean growth is 0.03 with that haste, and 0.0025 without."}}, "RPBE": {"outcomes": {"50 to 375 °C": "no growth of TiSi", "400 °C": "no growth of TiSi; a dose converts or removes nearly all of the main solid within reach, so the amounts may depend on that assumed depth", "425 to 650 °C": "etching; a dose converts or removes nearly all of the main solid within reach, so the amounts may depend on that assumed depth"}, "°C": [100, 150, 200, 250, 300, 350, 400], "Ti in a cycle": [0, 0, 0, 0, 0, 0, 0], "Si in a cycle": [0, 0, 0, 0, 0, 0, 0], "Ti from the precursor alone": [0, 0, 0, 0, -0.013, "etches all within reach", "etches all within reach"], "at_400_°C_where_the_cycles_give_no_growth": {"left_on_each_nm2": {"Si*": 14}}}, "rev-vdW-DF2, if every adsorbate crowds every other": {"50 to 500 °C": "no growth of TiSi", "525 °C": "no growth of TiSi; a dose converts or removes nearly all of the main solid within reach, so the amounts may depend on that assumed depth", "550 to 650 °C": "etching; a dose converts or removes nearly all of the main solid within reach, so the amounts may depend on that assumed depth"}, "rev-vdW-DF2, if a metal atom can join or leave the film with one halogen, as at a kink": {"50 to 250 °C": "no growth of TiSi, with solid SiC favoured", "275 to 450 °C": "no growth of TiSi, with solid C favoured", "475 to 500 °C": "etching, with solid C favoured", "525 to 550 °C": "etching, with solid C favoured; a dose converts or removes nearly all of the main solid within reach, so the amounts may depend on that assumed depth", "575 °C": "the equations couldn't be integrated", "600 to 650 °C": "etching, with solid C favoured; a dose converts or removes nearly all of the main solid within reach, so the amounts may depend on that assumed depth"}}, "one_simulated_cycle": {"about": "Cycle 100 of rev-vdW-DF2's simulation at 400 °C, on each nm². Only the largest amounts are given.", "doses": [{"dose": "TiCl4", "gases_given_off_less_taken_up": {"TiCl3(g)": 1.1, "TiCl4(g)": -1.1, "SiCl2(g)": 0.53}, "left_after_its_purge": {"Si*": 14, "C2*": 4.1}, "change_in_solids": {"TiSi2(s)": -0.35, "TiSi(s)": 0.25, "Ti5Si4(s)": 0.021}}, {"dose": "SiH3N(CH3)2", "gases_given_off_less_taken_up": {"H2(g)": 1.1, "SiH3N(CH3)2(g)": -0.53, "CH3NCH2(g)": 0.48, "HN(CH3)2(g)": 0.027, "HCN(g)": 0.027, "C2H2(g)": 0.013}, "left_after_its_purge": {"Si*": 14, "C2*": 4.1}, "change_in_solids": {"TiSi2(s)": 0.35, "TiSi(s)": -0.25, "Ti5Si4(s)": -0.021}}]}, "simulated_window_up_to_400_°C": {"rev-vdW-DF2": "none", "r²SCAN+rVV10": "none", "optB88-vdW": "none", "RPBE": "none", "agreement": "No functional has one.", "rev-vdW-DF2, if every adsorbate crowds every other": "none", "rev-vdW-DF2, if a metal atom can join or leave the film with one halogen, as at a kink": "none"}}